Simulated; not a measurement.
{"formula": "Y3Zn4In2", "space_group": "C2/m", "property": "Bader charges", "method": {"name": "r²SCAN, with Bader's analysis of the density", "program": "our DFT code", "known_error": "In our tests on over 100 crystals, our DFT code's and VASP's mean charges of an element differed by 0.01 e in the median, and by about 0.3 e at most, in perchlorates, where our DFT code's match a calculation with all the electrons."}, "notes": ["Sites are numbered by element in the order of the structure's list, and are given only where an element's atoms differ by 0.05 e or more.", "A Bader charge is not an oxidation state: in a salt it's usually smaller, and in an alloy it also counts how the atoms share the space.", "Our own script averages the atoms' charges, and gives any maximum of the density on a bond between two like atoms of a non-metal or metalloid to those atoms.", "Electrons between the atoms, as in an electride, count as an atom's unless the density has a maximum there."], "caution": "The crystal's structure or ground state is in some doubt; see the notes after the results.", "structure": {"cell": {"a": 10.714, "b": 4.549, "c": 8.721, "beta": 113.11}, "sites": [["Y", "2a", 0, 0, 0], ["Y", "4i", 0.3375, 0, 0.325], ["Zn", "4i", 0.0684, 0, 0.4119], ["Zn", "4i", 0.2817, 0, 0.9592], ["In", "4i", 0.3822, 0, 0.7185]], "relaxed_in": "r²SCAN", "starting_structure": "a calculated one from the Alexandria database"}, "values": {"mean_charges_e": {"Y": 1.58, "Zn": -0.69, "In": -1.0}, "charges_of_unlike_sites_e": {"Zn1": -0.64, "Zn2": -0.74}, "mean_basin_volumes_Å3": {"Y": 17.1, "Zn": 21.7, "In": 28.7}}, "ground_state": {"method": "r²SCAN", "program": "our DFT code", "energy_above_hull_meV_per_atom": 33, "magnetic_order": "ferromagnetic", "kind_of_order_is_decided_in_this_method": false}, "notes_on_the_results": {"notes": ["The remaining notes are on the crystal's structure and ground state.", "The magnetic order is undecided, since the lowest states are too close to rank with confidence. DFT often gives a metal weak moments that the real one lacks, so this one's may not be real."]}, "run_times": {"this_property": ["Our DFT code, r²SCAN single point with Bader charges (9 atoms, 480 k-points, spin-polarised): 50 s on 16 vCPUs (AMD EPYC)."]}}